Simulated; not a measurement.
{"title": "HI turning OH into H₂O, on amorphous Ta₂O₅ with 4.7 OH per nm²", "sort": "an anion's removal by an acid", "process": "chemical etching, by neutral molecules or atoms in a vacuum, with no ions, light or solvent", "equation": "*Ta + *OH + HI(g) → *Ta–I + H₂O(g)", "notation": "A star marks an atom that is bound to the rest of the solid, a dot a dangling bond, and (g) one molecule or atom in the gas.", "surface": "amorphous Ta₂O₅ with 4.7 OH per nm².", "molecules": ["HI, hydrogen iodide"], "series": [{"series": "A molecule parts over two of the surface's atoms (the proton's relay: none; the surface: amorphous Ta₂O₅ with 4.7 OH per nm²; the atoms to which its halves are drawn: Ta and OH)", "what_changes": "the etchant", "here": "HI"}, {"series": "A molecule parts over two of the surface's atoms (the etchant: HI; the proton's relay: none; the atoms to which its halves are drawn: a cation and OH)", "what_changes": "the surface and its site", "here": "amorphous Ta₂O₅ with 4.7 OH per nm²; Ta and OH"}], "method": {"slab": "The slab was cut from a glass that the learned potential PET-MAD-S 1.6 quenched from the melt, and that r²SCAN+rVV10 relaxed to zero stress. Its lower part is held, and carries three split water molecules. That potential placed the water, and annealed the slab, and r²SCAN+rVV10 then chose among several forms. For this record DFT relaxed all but the 49 held atoms of the slab's 102 (Ta₂₄H₁₂O₆₆), in a periodic cell of 11.13 by 11.42 Å at 92° (1.27 nm²) that is 27.5 Å high. The cell's sides and the held atoms' places were set beforehand, with our DFT code, another plane-wave PAW code.", "dft": "Plane-wave PAW DFT in VASP 6.6.1, with a cutoff of 500 eV, the Γ point alone, Gaussian smearing of 0.01 eV and a dipole correction. Each gas is one molecule in a box, at the same cutoff. The PAW datasets are VASP's H_GW, I, O_GW_new and Ta_sv_GW, whose projectors are applied in real space on slabs. Structures were converged on r²SCAN+rVV10's own forces, to 0.03 eV/Å unless a doubt says otherwise, by our optimiser, in which a learned potential only chooses the next point. Each energy is then a single point from a fresh start, with its total moment held at a whole number. Where a closed shell on a slab had orbitals that polarise easily, or a narrow gap, a start with opposed moments was tried too, and a triplet if that won, if the gap was narrow or, in r²SCAN+rVV10, if one atom had filled and empty levels close together. A molecule with a small gap was tried at other total moments. Other methods began from r²SCAN+rVV10's moments, and on a slab kept an open shell's total. The lowest state is given, and that search can miss a lower one. The values in HSE06-D3(BJ), rev-vdW-DF2 and RPBE are such single points on r²SCAN+rVV10's structures, and not those methods' own minima or saddles. RPBE has no dispersion term, so can put a state that dispersion binds, as it does a large adsorbed molecule, far too high. Short launches in RPBE start each run, seed its spins, and print the charges of r²SCAN+rVV10's orbitals, which they then hold still. Their energies and forces, of which VASP can warn, aren't used. HSE06's exact exchange is on VASP's coarser grid (PRECFOCK = Fast), which by an estimate puts about 1% of such cases off by 0.02 to 0.05 eV, or over 10% of a small value.", "search": "Paths were searched with the potential PET-MAD (PET-MAD-S 1.6, learned from r²SCAN without spin), with D3(BJ) added. From 10 choices of reacting atoms it relaxed 179 poses with the bonds half made, tried to climb from 27 of them to saddles, and drove the bonds from 16 other starts, and found 23 paths, repeats included. The choices were of these sorts: over two bonded atoms; over two atoms that aren't bonded. 4 of the lowest paths were then tried in DFT. The record gives one that runs downhill from the gas if there is one, and otherwise the lowest, preferring those without side reactions. Each saddle has a negative curvature in DFT, and was followed down on both sides. A lower path, or another reaction altogether, may exist. Any barrier between the gas and the path's start wasn't searched for in DFT. Beside those counts, a second search from 40 new starts, with another learned potential, offered DFT two further paths. The path that is given came from it. The lowest product was also sought by a second search, from new starts.", "zero_point_terms": "They are harmonic, from the vibrations of 12 atoms at and around the reacting bonds, with all the others held. DFT's are from central differences of 0.03 Å, which soften the turning of an X–H, so that a free H₂'s or HF's reads up to about 200i cm⁻¹. "}, "known_errors": ["This sort of step hasn't been checked against measurements. Where 17 saddles from the same search were set against experiments, mostly for small molecules on silicon and metals, r²SCAN+rVV10's energy from the gas was off by 0.38 eV on average (70% of their mean size), and too low in 16. These checks, and any counts of repeated searches, are from calculations in our DFT code, another code. The quickest 26 of 28 steps that were searched afresh in both codes had the same sort of outcome, though in one a search found only a part of the path. Their r²SCAN+rVV10 barriers and other energies differed by a mean 0.018 eV (under 2%), and by at most 0.05 eV but for two reaction energies (0.13 and 0.28 eV), whose searches probably found different products. The other 2 weren't compared.", "In a random 44 steps with a whole barrier, a harder search from another seed moved that by a mean 0.04 eV (3%), and lowered no highest saddle by over 0.05 eV, but in two it found only a barrier 0.3 or 0.5 eV (5 or 48%) higher. Of eight with a partial or stray path, it lowered one by 1.05 eV (75% of those barriers' mean). Of 11 with no barrier, it gave a saddle in one. ", "Energies are electronic ones, extrapolated to no smearing, with no zero-point, thermal or entropy terms and no spin–orbit coupling. They hold for this slab and coverage, and the slab's size wasn't varied for this case."], "doubts": ["This is one patch of 1.3 nm² of one glass, whose sites differ from each other and from other patches'.", "Some of these results are doubtful; see the notes after them."], "reacting_bonds": {"mechanism_searched": "The molecule's I goes to Ta. Its H goes to OH, which leaves as H₂O.", "site_and_mechanism": "over two bonded atoms", "bonds_to_form": ["Ta77–I103", "O94–H104"], "bonds_to_break": ["I103–H104"], "bonds_free_to_break_or_stay": ["O94–Ta77"]}, "outcome": "One saddle was found on the path. The step's largest rise is from the path's start to the products apart.", "values": [{"quantity": "barrier, for a later part of the step", "definition": "The energy of the saddle less that of the path's start.", "eV": {"r²SCAN+rVV10": 0.43, "HSE06-D3(BJ)": 0.43, "rev-vdW-DF2": 0.4, "RPBE": 0.36}, "agreement": "The slab's 3 methods with dispersion span 0.03 eV, or 7% of r²SCAN+rVV10's value.", "zero_point_term_to_add_eV": {"r²SCAN+rVV10": 0.01}}, {"quantity": "saddle's energy from the gas, for a later part of the step", "definition": "The energy of the saddle less that of the reactants apart. It's negative where the saddle lies below the gas's level.", "eV": {"r²SCAN+rVV10": -0.43, "HSE06-D3(BJ)": -0.53, "rev-vdW-DF2": -0.34, "RPBE": 0.09}, "agreement": "The slab's 3 methods with dispersion agree on the sign, and span 0.19 eV, or 44% of r²SCAN+rVV10's value. RPBE, without dispersion, has the opposite sign to r²SCAN+rVV10.", "zero_point_term_to_add_eV": {"r²SCAN+rVV10": 0.17}}, {"quantity": "reverse barrier, for a part of the step", "definition": "The energy of the saddle less that of the path's end.", "eV": {"r²SCAN+rVV10": 0.07, "HSE06-D3(BJ)": 0.06, "rev-vdW-DF2": 0.1, "RPBE": 0.14}, "agreement": "The slab's 3 methods with dispersion span 0.04 eV.", "zero_point_term_to_add_eV": {"r²SCAN+rVV10": -0.02}}, {"quantity": "largest rise", "definition": "Each method's own largest rise from one state to a later one, between the reactants and the products, among the states that it calculated. In r²SCAN+rVV10 it's from the path's start to the products apart. In r²SCAN+rVV10 its surface after the step lies 0.20 eV above the lowest product found, so a better way to the gas may need up to that much less.", "eV": {"r²SCAN+rVV10": 0.62, "HSE06-D3(BJ)": 0.51, "rev-vdW-DF2": 0.51, "RPBE": 0.36}, "agreement": "The slab's 3 methods with dispersion span 0.11 eV, or 18% of r²SCAN+rVV10's value.", "zero_point_term_to_add_eV": {"r²SCAN+rVV10": -0.08}}, {"quantity": "adsorption energy", "definition": "The energy of the adsorbed complex less that of the reactants apart. It's negative where the gas binds, before it reacts. Only places near the reacting sites were searched.", "eV": {"r²SCAN+rVV10": -0.49, "HSE06-D3(BJ)": -0.64, "rev-vdW-DF2": -0.47, "RPBE": 0.07}, "agreement": "The slab's 3 methods with dispersion agree on the sign, and span 0.17 eV, or 35% of r²SCAN+rVV10's value. RPBE, without dispersion, has the opposite sign to r²SCAN+rVV10.", "zero_point_term_to_add_eV": {"r²SCAN+rVV10": 0.03}}, {"quantity": "reaction energy", "definition": "The energy of the products apart less that of the reactants apart. It's negative where the step releases energy. The surface after was relaxed from this path's end, and may not be in its lowest form.", "eV": {"r²SCAN+rVV10": -0.24, "HSE06-D3(BJ)": -0.45, "rev-vdW-DF2": -0.22, "RPBE": -0.19}, "agreement": "The slab's 3 methods with dispersion agree on the sign, and span 0.23 eV, or 96% of r²SCAN+rVV10's value. RPBE, without dispersion, has the same sign as r²SCAN+rVV10.", "zero_point_term_to_add_eV": {"r²SCAN+rVV10": 0.08}}, {"quantity": "reaction energy to the lowest product found", "definition": "The same equation's energy, to the lowest product of a separate search over sites and conformers, which a learned potential proposed and DFT relaxed. No path to that product was calculated. This case's series take this value. Its route or site: over two bonded atoms. In it Ta76 is bonded to O58, O80, O81, O55, O65 and I103; I103 is bonded to Ta76.", "eV": {"r²SCAN+rVV10": -0.44, "HSE06-D3(BJ)": -0.75, "rev-vdW-DF2": -0.46, "RPBE": -0.37}, "agreement": "The slab's 3 methods with dispersion agree on the sign, and span 0.31 eV, or 70% of r²SCAN+rVV10's value. RPBE, without dispersion, has the same sign as r²SCAN+rVV10."}, {"quantity": "reaction energy before anything leaves", "definition": "The energy of the path's end less that of the reactants apart.", "eV": {"r²SCAN+rVV10": -0.5, "HSE06-D3(BJ)": -0.59, "rev-vdW-DF2": -0.44, "RPBE": -0.05}, "agreement": "The slab's 3 methods with dispersion agree on the sign, and span 0.15 eV, or 30% of r²SCAN+rVV10's value. RPBE, without dispersion, has the same sign as r²SCAN+rVV10.", "zero_point_term_to_add_eV": {"r²SCAN+rVV10": 0.19}}, {"quantity": "desorption energy of what leaves", "definition": "The energy of the products apart less that of the path's end. It includes the surface's relaxation afterwards, and no barrier to it was searched for. In r²SCAN+rVV10 its surface after the step lies 0.20 eV above the lowest product found, so a better way to the gas may need up to that much less.", "eV": {"r²SCAN+rVV10": 0.26, "HSE06-D3(BJ)": 0.14, "rev-vdW-DF2": 0.21, "RPBE": -0.14}, "agreement": "The slab's 3 methods with dispersion agree on the sign, and span 0.12 eV, or 46% of r²SCAN+rVV10's value. RPBE, without dispersion, has the opposite sign to r²SCAN+rVV10.", "zero_point_term_to_add_eV": {"r²SCAN+rVV10": -0.11}}], "notes": ["No rate is given, since the barrier or the vibrations that were calculated don't support one."], "states": {"about": "All of these are r²SCAN+rVV10's, unless a key names another method. An atom's number is its place in the cell, and a bonded neighbour is any atom within about 1.3 times the sum of the covalent radii, which at a saddle can be a mere contact. Energies count from the surface before the step, with any arriving gas far away. An imaginary wavenumber is from DFT's curvature along a direction that the optimiser's model gave, so its size is roughly a lower limit. Stiff vibrations are the harmonic ones above 1300 cm⁻¹, of the atoms around the reacting bonds alone. A slab's gap and edges are those of the whole thin slab at its k-points, surface states and underside included, so they aren't the material's own. Where a molecule has no bound empty level, its LUMO is a state of its box. The dipole is the whole cell's, and is positive where its positive end is on top. Bader's charges are from VASP's smooth valence density, in basins that critic2 found, and in tests lay up to 0.23 e from those of our DFT code (about 6% of Si's, and 10% of H's). ", "in_order": [{"state": "the surface before the step", "is": "a minimum", "lengths_Å": {"O94–Ta77": 1.93}, "stiff_vibrations_per_cm": [3735, 3814, 3840], "bonded_neighbours_Å": {"Ta77": "O69 1.86, O68 1.90, O94 1.93, O67 1.97, O79 2.16, O84 2.17", "O94": "H95 0.96, Ta77 1.93"}, "bader_charges_e": {"Ta77": 2.98, "O94": -1.24}, "gap_eV": {"r²SCAN+rVV10": 3.73, "HSE06-D3(BJ)": 4.8}, "band_edges_from_the_vacuum_eV": {"r²SCAN+rVV10": {"highest_filled": -6.64, "lowest_empty": -2.91}, "HSE06-D3(BJ)": {"highest_filled": -7.42, "lowest_empty": -2.62}}, "dipole_e_Å": 0.36}, {"state": "the arriving gas", "is": "a molecule of HI", "lengths_Å": {"I103–H104": 1.61}, "stiff_vibrations_per_cm": [2345], "bonded_neighbours_Å": {"I103": "H104 1.61", "H104": "I103 1.61"}, "bader_charges_e": {"I103": 0.04, "H104": -0.04}, "homo_lumo_gap_eV": {"r²SCAN+rVV10": 5.61, "HSE06-D3(BJ)": 6.2}}, {"state": "the adsorbed complex", "is": "a minimum off the path, the lowest that was found with the gas whole, which may lie at another site", "energy_eV": -0.49, "lengths_Å": {"I103–H104": 1.66, "H104–O53": 1.81, "H104–Ta60": 3.07}, "stiff_vibrations_per_cm": [1888, 3735, 3809, 3839], "bonded_neighbours_Å": {"O53": "Ta60 1.97, Ta61 2.18, Ta38 2.28", "Ta60": "O50 1.83, O70 1.95, O78 1.96, O69 1.96, O53 1.97", "I103": "H104 1.66", "H104": "I103 1.66"}, "bader_charges_e": {"O53": -1.21, "Ta60": 2.91, "I103": -0.11, "H104": 0.1, "sum over the atoms from the gas": -0.01}, "gap_eV": {"r²SCAN+rVV10": 3.67, "HSE06-D3(BJ)": 4.45}, "dipole_e_Å": 0.23}, {"state": "the path's start", "is": "a minimum", "energy_eV": -0.86, "lengths_Å": {"Ta77–I103": 4.34, "O94–H104": 1.03, "I103–H104": 2.24, "O94–Ta77": 2.16}, "stiff_vibrations_per_cm": [1558, 2602, 3270, 3712, 3764], "bonded_neighbours_Å": {"Ta77": "O69 1.84, O68 1.88, O67 1.89, O84 2.12, O79 2.14, O94 2.16", "O94": "H95 0.97, H104 1.03, Ta77 2.16", "I103": "none", "H104": "O94 1.03"}, "bader_charges_e": {"Ta77": 2.96, "O94": -1.29, "I103": -0.65, "H104": 0.63, "sum over the atoms from the gas": -0.02}, "gap_eV": {"r²SCAN+rVV10": 2.46, "HSE06-D3(BJ)": 3.17}, "dipole_e_Å": -0.37}, {"state": "the saddle", "is": "a saddle", "energy_eV": -0.43, "lengths_Å": {"Ta77–I103": 3.45, "O94–H104": 0.98, "I103–H104": 2.4, "O94–Ta77": 2.26}, "angles_deg": {"H104–I103–Ta77": 53, "O94–Ta77–I103": 63, "I103–H104–O94": 131, "Ta77–O94–H104": 111}, "stiff_vibrations_per_cm": [1538, 3343, 3658, 3734, 3760], "bonded_neighbours_Å": {"Ta77": "O69 1.85, O68 1.88, O67 1.92, O84 2.12, O79 2.14, O94 2.26, I103 3.45", "O94": "H95 0.97, H104 0.98, Ta77 2.26", "I103": "Ta77 3.45", "H104": "O94 0.98"}, "bader_charges_e": {"Ta77": 2.94, "O94": -1.34, "I103": -0.65, "H104": 0.66}, "gap_eV": {"r²SCAN+rVV10": 2.82, "HSE06-D3(BJ)": 3.52}, "dipole_e_Å": -0.23}, {"state": "the path's end", "is": "a minimum", "energy_eV": -0.5, "lengths_Å": {"Ta77–I103": 3.07, "O94–H104": 0.97, "I103–H104": 2.54, "O94–Ta77": 2.31}, "stiff_vibrations_per_cm": [1529, 3595, 3699, 3718, 3786], "bonded_neighbours_Å": {"Ta77": "O69 1.89, O68 1.90, O67 1.94, O84 2.09, O79 2.16, O94 2.31, I103 3.07", "O94": "H95 0.97, H104 0.97, Ta77 2.31", "I103": "Ta77 3.07", "H104": "O94 0.97"}, "bader_charges_e": {"Ta77": 2.9, "O94": -1.35, "I103": -0.6, "H104": 0.68}, "gap_eV": {"r²SCAN+rVV10": 3.15, "HSE06-D3(BJ)": 3.89}, "dipole_e_Å": 0.06}, {"state": "the surface after the step", "is": "a minimum", "lengths_Å": {"Ta77–I103": 2.81}, "stiff_vibrations_per_cm": [3743, 3806], "bonded_neighbours_Å": {"Ta77": "O69 1.85, O68 1.89, O67 1.91, O84 2.11, O79 2.18, I103 2.81", "I103": "Ta77 2.81"}, "bader_charges_e": {"Ta77": 2.84, "I103": -0.57}, "gap_eV": {"r²SCAN+rVV10": 3.17, "HSE06-D3(BJ)": 3.92}, "band_edges_from_the_vacuum_eV": {"r²SCAN+rVV10": {"highest_filled": -6.75, "lowest_empty": -3.58}, "HSE06-D3(BJ)": {"highest_filled": -7.21, "lowest_empty": -3.29}}, "dipole_e_Å": -0.08}, {"state": "the leaving gas", "is": "a molecule of H₂O", "lengths_Å": {"O94–H104": 0.96}, "stiff_vibrations_per_cm": [1636, 3785, 3887], "bonded_neighbours_Å": {"O94": "H104 0.96, H95 0.96", "H104": "O94 0.96"}, "bader_charges_e": {"O94": -1.24, "H104": 0.62}, "homo_lumo_gap_eV": {"r²SCAN+rVV10": 7.2, "HSE06-D3(BJ)": 7.96}}]}, "structures": {"about": "Positions in Å of the reacting groups and the atoms that hold them, with the vacuum along +z. The minima and saddles are r²SCAN+rVV10's. The slab is periodic in its plane, so two bonded atoms may be printed a cell apart.", "the path's start": "O67 7.04 -0.18 14.10; O68 7.24 2.03 16.03; O69 4.70 0.74 15.40; Ta77 6.45 0.34 15.82; O79 8.34 -0.61 16.11; O84 5.79 -1.63 16.24; O94 6.40 0.39 17.97; H95 6.06 -0.37 18.46; I103 9.46 1.04 18.87; H104 7.30 0.66 18.41", "the saddle": "O67 7.08 -0.15 14.23; O68 7.25 2.05 16.05; O69 4.82 0.72 15.29; Ta77 6.49 0.34 15.99; O79 8.37 -0.67 16.12; O84 5.78 -1.63 16.33; O94 5.20 0.70 17.82; H95 4.42 0.13 17.85; I103 8.10 0.64 19.03; H104 5.73 0.59 18.64", "the path's end": "O67 7.11 -0.11 14.31; O68 7.35 2.02 16.26; O69 4.88 0.74 15.29; Ta77 6.52 0.31 16.11; O79 8.45 -0.66 16.13; O84 5.73 -1.61 16.37; O94 5.06 1.15 17.69; H95 4.15 1.07 17.37; I103 7.42 -0.24 19.00; H104 5.14 0.78 18.59"}, "notes_on_the_results": {"doubts": ["At the path's start I103–H104 parted already. No saddle was located for that, and one may lie higher."]}, "run_times": ["search for the step's paths with the learned potential PET-MAD and D3(BJ) (104 atoms): 3,595 s on 16 vCPUs (AMD EPYC).", "starts for a second search with the learned potential PET-MAD and D3(BJ) (104 atoms): 513 s on 8 vCPUs (AMD EPYC).", "searches for saddles and their ends with a learned potential, and not DFT (104 atoms): 73 s on one shared H100.", "single points on a second search's paths with the learned potential PET-MAD and D3(BJ) (104 atoms): 256 s on 4 vCPUs (AMD EPYC).", "r²SCAN+rVV10 relaxation in VASP, with the learned potential PET-MAD choosing the steps, 11 runs (101 to 104 atoms): 384 to 1,285 s each on 32 vCPUs (AMD EPYC, Intel Xeon).", "r²SCAN+rVV10 single point in VASP, after a rough start in RPBE, 14 runs (101 to 104 atoms): 254 to 1,006 s each on 32 vCPUs (AMD EPYC, Intel Xeon).", "r²SCAN+rVV10 relaxation of a molecule in VASP, with the learned potential PET-MAD choosing the steps, 2 runs (2 to 3 atoms): 52 to 99 s each on 8 vCPUs (AMD EPYC, Intel Xeon).", "r²SCAN+rVV10 single point of a molecule in VASP, after a rough start in RPBE, 2 runs (2 to 3 atoms): 101 to 125 s each on 8 vCPUs (AMD EPYC, Intel Xeon).", "r²SCAN+rVV10 search for saddles and their ends in VASP, with the learned potential PET-MAD choosing the steps, 3 runs (104 atoms): 3,073 to 5,138 s each on 32 vCPUs (AMD EPYC).", "search for the lowest product with the learned potential PET-MAD and D3(BJ) (104 atoms): 642 s on 16 vCPUs (AMD EPYC).", "first guesses at the step's saddles with the learned potential PET-MAD and D3(BJ) (104 atoms): 266 s on 16 vCPUs (AMD EPYC).", "relaxations with a learned potential, and not DFT (101 atoms): 19 s on one shared H100.", "checks of the proposed structures with the learned potential PET-MAD and D3(BJ) (104 atoms): 114 s on 8 vCPUs (AMD EPYC).", "relaxations with the learned potential PET-MAD and D3(BJ) (101 atoms): 84 s on 8 vCPUs (AMD EPYC).", "rev-vdW-DF2 single point in VASP, after a rough start in RPBE, 7 runs (101 to 104 atoms): 223 to 1,083 s each on 16 vCPUs (AMD EPYC, Intel Xeon).", "RPBE single point in VASP, after a rough start in RPBE, 7 runs (101 to 104 atoms): 196 to 945 s each on 16 vCPUs (AMD EPYC, Intel Xeon).", "HSE06-D3(BJ) single point in VASP, after a rough start in RPBE, 7 runs (101 to 104 atoms): 563 to 3,131 s each on 32 vCPUs (AMD EPYC, Intel Xeon).", "rev-vdW-DF2 single point of a molecule in VASP, after a rough start in RPBE, 2 runs (2 to 3 atoms): 33 to 37 s each on 8 vCPUs (AMD EPYC).", "RPBE single point of a molecule in VASP, after a rough start in RPBE, 2 runs (2 to 3 atoms): 17 to 18 s each on 8 vCPUs (AMD EPYC).", "HSE06-D3(BJ) single point of a molecule in VASP, after a rough start in RPBE, 2 runs (2 to 3 atoms): 26 to 32 s each on 8 vCPUs (AMD EPYC).", "r²SCAN+rVV10 force constants by finite differences in VASP, 6 runs (101 to 104 atoms): 6,300 to 9,821 s each on 32 vCPUs (AMD EPYC, Intel Xeon).", "r²SCAN+rVV10 force constants by finite differences in VASP, 2 runs (2 to 3 atoms): 300 to 412 s each on 8 vCPUs (AMD EPYC)."]}